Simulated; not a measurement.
{"formula": "CuSi2P3", "space_group": "Imm2", "property": "lattice thermal conductivity", "of": {"temperature_K": 300}, "method": {"name": "the phonons' Boltzmann equation with three-phonon, four-phonon and isotope scattering but none by electrons, and wave-like tunnelling between branches, on forces from r²SCAN", "program": "The DFT code, phono3py 4.13 and FourPhonon 1.3, with our own scripts for the force constants", "known_error": "In our test of r²SCAN near 300 K on 44 crystals that are bonded in three dimensions, it lay typically 13% above single crystals' measured values and 50% above polycrystals', and one in ten was off by a factor of 2. None of those was a metal or a magnet, or held hydrogen."}, "notes": ["The crystal is taken as perfectly ordered, and any mixing of its elements on one kind of site, as in a solid solution, would usually lower the conductivity, and greatly if their masses differ widely.", "The conductivity is a mean over directions, for the perfect lattice as it is at 0 K, whether or not that survives to this temperature.", "The force constants were fitted to the forces in 244 randomly displaced supercells, without the long-range forces of Born charges, which need a gap.", "In r²SCAN the crystal has no gap, or one of under 0.1 eV. Heat that electrons carry, which is most of a good metal's, is left out, and so is their scattering of phonons. In our test, InAs, InSb and black phosphorus, whose calculated gaps are under 0.1 eV, came within 13% of their measured conductivities. Cu, TiC and θ-TaN came within 15% of the lattice's part in published calculations that have that scattering, but W was 4 times as high. Al was about 2 to 3.5 times as high as published even without it. TiN, HfN, TaC and NbC, which were checked for their high values, were 4 to 9 times as high as published lattice parts.", "The strongest bonds set the cubic forces' share, which says little of a loosely held atom.", "The carriers' medians are weighted by the heat that each mode carries, and that of the free path needn't be the product of the other two. These medians follow whichever modes still carry the heat, so more scattering can raise them.", "Branches are counted from the lowest at each wavevector.", "The phonons' mesh has 2,210 wavevectors, and a listed mode's share of the heat is that of all its equivalent wavevectors together. The modes nearest Γ also stand for the longer waves that the mesh misses, so their shares, and those of the lowest frequencies, depend on the mesh.", "The grains' walls are taken to scatter every phonon. The values by axis within one grain have the bulk crystal's tunnelling.", "An element's sites are numbered in the order in which the structure lists them.", "The heat capacity and the diffusivity too are the vibrations' alone.", "The supercells' electrons are smeared by 0.2 eV, which weakens any anomaly that comes from the Fermi surface.", "Wavevectors q are in the reciprocal axes of the conventional cell. After ≡ comes the shortest equivalent one."], "caution": "The crystal's structure or ground state is in some doubt; see the notes after the results.", "structure": {"cell": {"a": 3.682, "b": 11.032, "c": 5.273}, "sites": [["Cu", "2a", 0, 0, 0], ["Si", "4d", 0, 0.3367, 0.0096], ["P", "2b", 0, 0.5, 0.2522], ["P", "4d", 0, 0.1664, 0.2505]], "relaxed_in": "r²SCAN", "starting_structure": "a calculated one from the Alexandria database"}, "values": {"conductivity_W_per_m_K": 30, "conductivity_by_axis_W_per_m_K": {"a": 37, "b": 27, "c": 24}, "isotopically_pure_conductivity_W_per_m_K": 30, "conductivity_in_100_nm_grains_W_per_m_K": 10, "conductivity_by_axis_within_one_100_nm_grain_W_per_m_K": {"a": 16, "b": 7.4, "c": 7.5}, "frequency_below_which_heat_is_carried_in_100_nm_grains_cm-1": {"50%": 108, "90%": 207}, "percent_of_heat_by_the_lowest_three_branches_in_100_nm_grains": 56, "lattice_thermal_diffusivity_mm2_per_s": 15, "isochoric_heat_capacity_MJ_per_m3_K": 1.91, "heat_carriers": {"median_free_path_nm": 340, "median_speed_km_per_s": 3.9, "median_lifetime_ps": 73, "percent_of_heat_capacity_that_carries_half_the_heat": 0.39}, "frequency_below_which_heat_is_carried_cm-1": {"50%": 56, "90%": 165}, "percent_of_heat_by_frequency_cm-1": {"0 to 20": 5, "20 to 40": 31, "40 to 60": 19, "60 to 80": 13, "80 to 100": 9, "100 to 120": 6, "120 to 140": 3, "140 to 160": 4, "160 to 180": 2, "180 to 200": 3, "over 200": 5}, "percent_of_heat_by_branch": {"1": 36, "2": 29, "3": 17, "4": 6, "5": 3, "6": 4, "7 to 18": 6}, "modes_that_carry_the_most_heat": [{"branch": 1, "at": "q = (1/17, 0, 0)", "equivalent_wavevectors": 2, "frequency_cm-1": 19, "speed_km_per_s": 3.5, "lifetime_ps": 1800, "percent_of_heat": 4.8}, {"branch": 1, "at": "q = (1/17, 1/5, 1/13)", "equivalent_wavevectors": 8, "frequency_cm-1": 35, "speed_km_per_s": 4.1, "lifetime_ps": 300, "percent_of_heat": 3.5}, {"branch": 2, "at": "q = (0, 1/5, 1/13)", "equivalent_wavevectors": 4, "frequency_cm-1": 32, "speed_km_per_s": 4.0, "lifetime_ps": 520, "percent_of_heat": 3.3}, {"branch": 3, "at": "q = (0, 0, 1/13)", "equivalent_wavevectors": 2, "frequency_cm-1": 33, "speed_km_per_s": 6.8, "lifetime_ps": 360, "percent_of_heat": 3.2}, {"branch": 1, "at": "q = (0, 1/5, 0)", "equivalent_wavevectors": 2, "frequency_cm-1": 21, "speed_km_per_s": 3.4, "lifetime_ps": 1100, "percent_of_heat": 3.1}, {"branch": 3, "at": "q = (1/17, 0, 0)", "equivalent_wavevectors": 2, "frequency_cm-1": 40, "speed_km_per_s": 7.1, "lifetime_ps": 220, "percent_of_heat": 2.4}, {"branch": 3, "at": "q = (0, 1/5, 0)", "equivalent_wavevectors": 2, "frequency_cm-1": 48, "speed_km_per_s": 7.6, "lifetime_ps": 140, "percent_of_heat": 2.1}, {"branch": 1, "at": "q = (1/17, 1/5, 0)", "equivalent_wavevectors": 4, "frequency_cm-1": 37, "speed_km_per_s": 4.7, "lifetime_ps": 230, "percent_of_heat": 2.0}], "heat_capacity_weighted_anharmonic_linewidth_percent_of_frequency": 0.63, "cubic_forces_at_classical_thermal_displacements_percent_of_harmonic": 16, "four_phonon_percent_of_heat_carrying_phonons_scattering": 6, "tunnelling_percent_of_conductivity": 0}, "ground_state": {"method": "r²SCAN", "program": "dft", "energy_above_hull_meV_per_atom": 5, "magnetic_order": "none"}, "notes_on_the_results": {"notes": ["The conductivity would be 7% higher without four-phonon scattering, and 1% lower in the relaxation-time approximation.", "Our own correction for the longest sound waves, which phono3py's mesh samples poorly, gives 16% of the conductivity.", "By the fitted force constants, the lowest optical mode at Γ is 102 cm⁻¹, moving the atoms mostly along a, with 44% of its kinetic energy on Cu, 36% on P (24% on P2 and 12% on P1) and 20% on Si; and the lowest mode of the waves that double the cell, at the zone-boundary point q = (0, 0, 1) ≡ (0, 1, 0), is 79 cm⁻¹, moving the atoms mostly along a, with 72% of its kinetic energy on Cu and 27% on P (26% on P1).", "A separate calculation of its harmonic spectrum, by frozen waves, found no imaginary mode at its own wavevectors.", "The remaining notes are on the crystal's structure and ground state.", "The crystal lies 5 meV per atom above another structure of this formula, one from Alexandria in space group Cc.", "The ground state's bands, in r²SCAN, touch or overlap only slightly, and that functional can close a real gap."]}, "run_times": {"this_property": ["Drawing of randomly displaced supercells: 1 s on 4 vCPUs (Intel Xeon).", "r²SCAN single point, 200 runs: from 7 s (18 atoms, 63 k-points) to 93 s (30 atoms, 96 k-points) on 16 vCPUs, summing to 41 min.", "r²SCAN single point, 48 runs (18 atoms, 48 k-points): 15 to 23 s each on 4 vCPUs (AMD EPYC), summing to 14 min.", "phono3py and FourPhonon, phonon Boltzmann transport with three-phonon scattering and randomly sampled four-phonon processes, after a fit of force constants to given forces (6 atoms, 2,210 three-phonon q-points): 6.9 min on 16 vCPUs (AMD EPYC).", "Together these used 14 vCPU-hours."]}}